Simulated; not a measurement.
{"formula": "GaN", "space_group": "F-43m", "property": "vacancy", "of": {"defect": "Ga vacancy", "charge": 0}, "method": {"name": "r²SCAN supercell, relaxed in a fixed cell", "program": "dft", "known_error": "In 25 pure metals the vacancy's energy was 0.3 eV from the measured one on average and up to 1.1 eV off, and five vacancies other than O's in compounds with a gap were 0.2 to 1.1 eV too low; no alloy or metallic compound was checked, and of magnetic compounds only two oxides, whose O vacancies were 0.3 and 0.9 eV too high."}, "notes": ["It is in a supercell of 72 atoms that repeats every 10.1 Å.", "In the compound the chemical potential of Ga is at most its element's, and wherever it is lower, the vacancy costs less by as much.", "Only the neutral defect was calculated, though in a crystal with a gap a charged one may cost less.", "The remaining notes are on the crystal's structure and ground state.", "The gap in r²SCAN is typically 20 to 30% too narrow, by our tests."], "caution": "Some of these results are doubtful; see the notes after them.", "values": {"formation_energy_with_its_atom_put_in_its_element_eV": 7.4, "the_same_with_no_atom_moved_eV": 7.94, "element_as": "α-Ga (space group Cmce)", "change_of_net_moment_muB": 3.0}, "structure": {"cell": {"a": 4.498}, "sites": [["Ga", "4a", 0, 0, 0], ["N", "4c", 0.25, 0.25, 0.25]], "relaxed_in": "r²SCAN", "starting_structure": "a calculated one from the Open Quantum Materials Database"}, "ground_state": {"method": "r²SCAN", "program": "dft", "energy_above_hull_meV_per_atom": 7, "magnetic_order": "none"}, "notes_on_the_results": {"notes": ["Relaxing moves the nearest atoms: 4 N by 0.19 Å outwards.", "The crystal's gap in r²SCAN is 2.17 eV, and the vacancy leaves 3.0 empty states in it, about 1.1 eV above the valence band. Its filled levels lie up to about 0.1 eV above the valence band.", "Many real oxides, nitrides and halides trap a hole on one or two anions beside a cation's vacancy, and a functional without exact exchange tends to spread it. So such a vacancy's empty levels may lie much deeper in the gap, and nothing here shows that it is a shallow acceptor.", "A learned potential (PET-OMat) gave DFT its first guess, and found no other low minimum by pushing the atoms around this vacancy. A further starting structure for DFT had a new bond between two of the vacancy's anions. That gave no clearly lower form. Also relaxed: the same site from a starting structure with bonded anions, 2.16 eV higher (its largest move is N's 0.98 Å, its shortest new contact is N–N at 1.37 Å and its highest filled level lies about 0.9 eV above the valence band).", "The remaining notes are on the crystal's structure and ground state.", "The crystal lies 7 meV per atom above another structure of this formula, one from the Materials Project in space group P6_3mc."]}, "run_times": {"this_property": ["The learned potential PET-OMat, relaxations of a supercell with a vacancy (71 atoms, 1 defect position): 26 s on 16 vCPUs (Intel Xeon).", "r²SCAN relaxation in a fixed cell, 5 runs (9 k-points): from 18 s (72 atoms, 4 steps) to 68 s (71 atoms, 8 steps) on 16 vCPUs (AMD EPYC), summing to 3.4 min.", "r²SCAN single point, 7 runs (71 atoms, spin-polarised): from 22 s to 53 s (both of those: 9 k-points) on 16 vCPUs (AMD EPYC), summing to 4.1 min.", "r²SCAN single point, 2 runs (2 atoms): 5 s (324 k-points) and 10 s (972 k-points) on 4 vCPUs (AMD EPYC).", "Together these used 2.1 vCPU-hours.", "Its runs, timed or not, include those on the perfect crystal, but not any shared ones behind its element's energy."]}}